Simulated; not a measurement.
{"material": "amorphous SiO₂/largely crystalline HfO₂ with an oxide layer of 75% Mo and 25% Sc", "family": "dipole layers between amorphous silica and largely crystalline hafnia", "design": {"dopant": "Sc", "codopant": "Mo", "share": 75}, "added_cations_1e14_per_cm2": {"Mo": 5.44, "Sc": 1.81}, "method": "Learned potentials made this structure. NEP89 quenched the two films, and PET-MAD relaxed them, and then, with every mass set to 25 u, melted the middle of the stack at 5000 K, held it at 3200 K for 4.5 ps, cooled it to 1400 K in 9 ps and then to 100 K, and relaxed it. r²SCAN at 500 eV (PAW, Γ point, dipole correction) then relaxed it for up to 12 steps, towards 0.12 eV/Å. Atoms tagged 0 stayed where the potentials put them, and those tagged 2 moved as one body. The undoped stacks' and crystalline oxides' values were calculated beforehand in the DFT code, with the same PAW files. A threshold shift is the vacuum step of a blank, which is the same stack with a layer of HfO₂, less this stack's.", "check_against_measurements": "This method missed its check: for six elements, differences between mean shifts were 0.32 V off, where 0.25 was allowed and predicting no change gives 0.44. That supports a large change's direction, and not its size. The other quantities are unchecked. No measured shift was compared for Mo. Measured with Sc alone, in other stacks: −0.05 V for a whole film of its oxide, with fixed charge taken out (Adachi et al., ECS Transactions 11(4), 157, 2007).", "limits": "There is no silicon channel, gate metal or fixed charge, and the layer was put at the interface by hand. The potentials have no explicit long-range electrostatics. PET-MAD's energies favour large dipoles more than r²SCAN's do, so it probably exaggerates differences between layers. The slab's free faces can set its gap. The melt's height is fixed by an assumed volume for each oxide, which the added thickness mostly repeats.", "note": "This is one small glass. Its step scatters from glass to glass by 0.6 to 1.2 V, depending on the layer, so only the mean of many is a prediction. A state's shares are as the DFT code divides it among the atoms, and another division would give other shares.", "zero_of_the_shifts": "The blank only adds HfO₂ to HfO₂, which should shift nothing, yet its vacuum step lies 0.26 ± 0.05 V from that of the stack with no layer, for an unknown cause. So the zero of these shifts is unsure by about that much, and those from the blank were mostly more negative than the measured ones. This layer's mean shift is negative from the blank and positive from the stack with no layer, so the calculation doesn't show which way it moves a threshold.", "threshold_shift_of_all_cells_V": {"mean": -0.142, "standard_error": 0.07, "cells": 127, "mean_from_the_stack_with_no_layer": 0.121}, "r2SCAN": {"vacuum_step_hafnia_less_silica_eV": -0.754, "slab_gap_eV": 2.252, "highest_filled_state_shares": {"O": 0.95, "Si": 0.0, "Hf": 0.04, "Mo": 0.01, "Sc": 0.0}, "lowest_empty_state_shares": {"O": 0.35, "Si": 0.0, "Hf": 0.04, "Mo": 0.61, "Sc": 0.0}, "threshold_shift_V": -0.542, "largest_force_left_eV_per_angstrom": 0.073, "dopants": {"Mo": {"effective_coordination_number": 4.03, "oxygen_bond_angstrom": 1.794, "share_of_its_oxygens_on_Si": 0.12, "share_of_its_oxygens_on_Hf": 0.44}, "Sc": {"effective_coordination_number": 5.12, "oxygen_bond_angstrom": 2.085, "share_of_its_oxygens_on_Si": 0.27, "share_of_its_oxygens_on_Hf": 0.36}}, "Si_O_Si_bridges": 45, "oxygens_on_one_Si": 6, "O_O_bonds": 0}, "structure_from_the_learned_potentials": {"cell_angstrom": [10.5, 10.5, 30.0], "elements": "O O Si O O O O Si O O O Si O O O Si O Si Si O O O O O O O Si O Si Si O O O Si O O Si O Si O Si O O O O Si O O Si O Si O O O O Si O O Si O O Si Si O O Si Si O Si Si O O O O Hf O O O O O O O O O Hf Hf O Hf Hf O O Hf O Hf O O O Hf O Hf Hf O O O O O O Hf Hf O O O Hf Hf O O Hf O Hf O O Hf O O O Hf O O O O Hf Hf O Hf O O O Hf O O O O Hf Hf Mo O O Mo Sc O O O O Mo O O O Mo O Mo O O O O Mo Sc O O O O O O O", "tags": "10001001100001100100101100100110101011111001100111110011100001001111001122121112221222121112211211212121222122111212121122221221111222112111212111111111111111111111111111111", "positions_angstrom": [[6.396, 8.963, 9.826], [10.329, 9.98, 5.37], [3.38, 1.358, 6.073], [6.757, 5.049, 8.267], [0.651, 9.378, 9.922], [6.169, 8.656, 5.57], [4.841, 9.188, 7.752], [3.492, 9.191, 11.644], [7.735, 4.072, 13.103], [3.032, 5.545, 5.145], [8.821, 7.913, 5.446], [7.364, 7.682, 6.113], [7.902, 3.769, 6.298], [8.433, 7.248, 10.121], [3.585, 1.96, 10.497], [0.332, 0.782, 6.188], [10.494, 8.426, 7.478], [4.326, 2.031, 9.048], [10.331, 9.633, 8.567], [9.469, 2.91, 8.294], [9.088, 3.993, 10.702], [4.723, 3.605, 8.894], [5.342, 6.017, 10.3], [5.47, 0.863, 9.182], [10.488, 4.592, 6.59], [1.016, 7.548, 5.179], [10.203, 3.473, 9.641], [3.54, 8.05, 5.807], [9.413, 3.357, 6.733], [5.478, 6.768, 11.757], [10.109, 2.519, 13.112], [0.295, 0.471, 7.792], [0.511, 2.334, 10.489], [10.304, 8.426, 5.848], [4.332, 7.87, 12.042], [1.853, 0.997, 5.752], [0.422, 9.339, 11.522], [6.922, 7.418, 12.133], [3.588, 1.6, 12.078], [7.816, 1.799, 11.872], [0.563, 1.844, 12.041], [9.912, 2.078, 5.866], [6.963, 6.157, 5.81], [6.554, 3.797, 10.721], [0.777, 4.59, 9.072], [3.625, 4.202, 5.911], [1.872, 6.428, 7.31], [1.921, 8.95, 12.026], [7.772, 8.406, 9.167], [3.782, 9.444, 10.066], [5.842, 4.628, 9.546], [10.458, 0.288, 12.131], [3.558, 1.579, 7.68], [3.666, 2.724, 5.221], [4.448, 2.654, 13.017], [5.127, 9.768, 9.212], [2.541, 6.073, 17.029], [4.324, 0.111, 5.606], [2.386, 6.914, 5.826], [5.187, 4.408, 6.278], [7.48, 7.823, 7.713], [8.517, 7.311, 11.757], [4.714, 9.126, 6.151], [2.556, 3.998, 7.134], [9.621, 8.497, 12.006], [8.581, 5.198, 13.946], [7.851, 3.378, 11.608], [2.073, 1.78, 12.558], [6.7, 4.818, 6.655], [1.29, 4.928, 7.546], [9.08, 6.185, 12.747], [8.771, 9.675, 9.021], [6.395, 5.692, 24.791], [1.145, 8.446, 23.03], [2.839, 3.248, 19.484], [1.136, 5.718, 22.839], [2.862, 1.894, 17.622], [1.058, 2.229, 19.292], [6.404, 1.911, 21.01], [4.648, 8.448, 23.019], [4.647, 0.473, 22.834], [6.395, 0.442, 24.786], [6.377, 7.128, 20.66], [2.892, 5.693, 24.785], [9.897, 9.566, 23.328], [8.143, 1.729, 24.423], [1.173, 4.669, 19.282], [8.143, 6.978, 24.421], [1.204, 0.79, 20.714], [10.095, 6.378, 17.161], [8.366, 4.831, 19.089], [4.645, 1.731, 24.417], [4.643, 3.196, 23.028], [6.397, 3.336, 19.242], [6.35, 9.873, 21.189], [9.894, 8.131, 24.855], [8.114, 2.238, 19.181], [8.024, 0.824, 20.745], [6.392, 8.133, 24.842], [4.723, 0.733, 20.734], [4.644, 6.983, 24.412], [4.477, 7.295, 19.01], [6.392, 2.883, 24.852], [2.918, 1.872, 20.994], [1.14, 3.194, 23.028], [9.892, 5.689, 24.791], [8.15, 8.443, 23.03], [2.944, 8.609, 19.532], [9.89, 4.313, 23.321], [9.891, 2.881, 24.848], [1.093, 7.753, 15.365], [9.849, 4.569, 21.191], [8.097, 5.983, 20.714], [2.891, 4.314, 23.321], [6.266, 1.91, 16.979], [2.898, 8.132, 24.842], [7.94, 5.904, 17.258], [9.898, 0.44, 24.8], [9.902, 3.341, 19.488], [2.897, 9.822, 21.212], [2.892, 2.882, 24.848], [2.898, 9.565, 23.317], [8.15, 0.467, 22.843], [4.646, 5.718, 22.835], [4.029, 0.059, 12.366], [1.143, 1.729, 24.42], [2.899, 0.441, 24.784], [10.229, 8.97, 17.865], [2.898, 7.095, 20.986], [6.924, 0.436, 14.6], [4.578, 5.962, 20.697], [6.394, 4.314, 23.322], [8.141, 3.189, 23.028], [1.141, 6.98, 24.419], [10.243, 9.674, 20.889], [2.613, 8.704, 17.412], [8.142, 5.717, 22.839], [1.137, 5.996, 20.727], [6.378, 4.584, 20.977], [9.81, 7.116, 20.867], [1.14, 0.471, 22.839], [1.282, 0.259, 16.114], [6.401, 9.566, 23.317], [6.286, 8.49, 19.038], [10.318, 3.073, 15.591], [1.104, 7.566, 19.277], [8.139, 9.71, 19.462], [6.048, 0.42, 16.17], [8.653, 1.089, 13.48], [4.232, 0.095, 16.067], [2.927, 4.555, 21.194], [4.684, 9.843, 19.186], [9.259, 1.637, 15.335], [4.168, 4.375, 13.762], [4.712, 2.258, 19.295], [4.472, 4.649, 15.451], [1.88, 10.369, 18.983], [9.69, 8.556, 19.445], [2.586, 4.806, 13.448], [2.587, 0.213, 17.163], [6.34, 7.121, 17.39], [8.257, 7.347, 18.945], [6.41, 4.57, 17.556], [9.932, 3.481, 17.284], [1.197, 7.237, 16.961], [4.724, 5.801, 17.379], [9.843, 1.767, 20.981], [5.221, 5.578, 12.867], [6.692, 9.685, 17.237], [7.806, 5.785, 15.227], [9.942, 4.61, 14.635], [1.479, 2.833, 15.44], [4.326, 4.744, 19.054]]}, "structure_after_r2SCAN": {"cell_angstrom": [10.5, 10.5, 30.0], "elements": "O O Si O O O O Si O O O Si O O O Si O Si Si O O O O O O O Si O Si Si O O O Si O O Si O Si O Si O O O O Si O O Si O Si O O O O Si O O Si O O Si Si O O Si Si O Si Si O O O O Hf O O O O O O O O O Hf Hf O Hf Hf O O Hf O Hf O O O Hf O Hf Hf O O O O O O Hf Hf O O O Hf Hf O O Hf O Hf O O Hf O O O Hf O O O O Hf Hf O Hf O O O Hf O O O O Hf Hf Mo O O Mo Sc O O O O Mo O O O Mo O Mo O O O O Mo Sc O O O O O O O", "tags": "10001001100001100100101100100110101011111001100111110011100001001111001122121112221222121112211211212121222122111212121122221221111222112111212111111111111111111111111111111", "positions_angstrom": [[6.42, 8.975, 9.823], [10.329, 9.98, 5.37], [3.38, 1.358, 6.073], [6.757, 5.049, 8.267], [0.675, 9.314, 9.888], [6.169, 8.656, 5.57], [4.841, 9.188, 7.752], [3.556, 9.16, 11.634], [7.798, 4.032, 12.979], [3.032, 5.545, 5.145], [8.821, 7.913, 5.446], [7.364, 7.682, 6.113], [7.902, 3.769, 6.298], [8.516, 7.301, 10.053], [3.597, 1.897, 10.445], [0.332, 0.782, 6.188], [10.494, 8.426, 7.478], [4.354, 2.023, 9.023], [10.331, 9.633, 8.567], [9.469, 2.91, 8.294], [9.123, 3.988, 10.647], [4.723, 3.605, 8.894], [5.405, 6.013, 10.294], [5.513, 0.867, 9.137], [10.488, 4.592, 6.59], [1.016, 7.548, 5.179], [10.238, 3.475, 9.609], [3.54, 8.05, 5.807], [9.413, 3.357, 6.733], [5.575, 6.769, 11.745], [10.162, 2.518, 12.967], [0.295, 0.471, 7.792], [0.586, 2.334, 10.4], [10.304, 8.426, 5.848], [4.431, 7.866, 12.03], [1.853, 0.997, 5.752], [0.499, 9.301, 11.492], [7.028, 7.414, 12.093], [3.649, 1.558, 12.024], [7.92, 1.731, 11.72], [0.658, 1.845, 11.942], [9.912, 2.078, 5.866], [6.963, 6.157, 5.81], [6.579, 3.732, 10.662], [0.791, 4.614, 9.067], [3.625, 4.202, 5.911], [1.872, 6.428, 7.31], [1.985, 8.896, 11.99], [7.791, 8.442, 9.144], [3.82, 9.443, 10.058], [5.857, 4.613, 9.54], [10.582, 0.284, 12.025], [3.558, 1.579, 7.68], [3.666, 2.724, 5.221], [4.577, 2.6, 12.883], [5.154, 9.777, 9.2], [2.755, 5.981, 16.626], [4.324, 0.111, 5.606], [2.386, 6.914, 5.826], [5.187, 4.408, 6.278], [7.48, 7.823, 7.713], [8.61, 7.313, 11.681], [4.714, 9.126, 6.151], [2.556, 3.998, 7.134], [9.653, 8.541, 12.01], [8.721, 5.159, 13.718], [7.9, 3.312, 11.514], [2.146, 1.795, 12.502], [6.7, 4.818, 6.655], [1.29, 4.928, 7.546], [9.245, 6.1, 12.49], [8.771, 9.726, 8.996], [6.646, 5.436, 24.338], [1.396, 8.19, 22.577], [3.078, 3.051, 19.023], [1.388, 5.462, 22.386], [3.048, 1.703, 17.194], [1.296, 2.047, 18.878], [6.621, 1.696, 20.581], [4.9, 8.192, 22.565], [4.898, 0.217, 22.38], [6.646, 0.186, 24.333], [6.627, 6.912, 20.272], [3.144, 5.438, 24.332], [10.149, 9.31, 22.875], [8.394, 1.473, 23.97], [1.423, 4.488, 18.819], [8.395, 6.722, 23.967], [1.447, 0.598, 20.278], [10.31, 6.204, 16.76], [8.625, 4.668, 18.659], [4.896, 1.475, 23.964], [4.895, 2.941, 22.575], [6.625, 3.161, 18.761], [6.58, 9.625, 20.673], [10.146, 7.875, 24.402], [8.333, 2.061, 18.755], [8.265, 0.651, 20.309], [6.644, 7.877, 24.389], [4.941, 0.557, 20.285], [4.896, 6.727, 23.959], [4.731, 7.147, 18.658], [6.644, 2.627, 24.399], [3.164, 1.673, 20.542], [1.392, 2.938, 22.574], [10.143, 5.433, 24.338], [8.402, 8.187, 22.577], [3.164, 8.409, 19.113], [10.141, 4.057, 22.867], [10.142, 2.625, 24.395], [1.262, 7.595, 14.924], [10.105, 4.355, 20.751], [8.337, 5.772, 20.297], [3.142, 4.058, 22.867], [6.484, 1.821, 16.562], [3.149, 7.876, 24.388], [8.148, 5.836, 16.896], [10.149, 0.184, 24.346], [10.135, 3.145, 19.052], [3.139, 9.617, 20.769], [3.143, 2.626, 24.394], [3.149, 9.309, 22.863], [8.401, 0.211, 22.389], [4.897, 5.462, 22.382], [4.074, 0.029, 12.357], [1.394, 1.473, 23.966], [3.15, 0.185, 24.331], [10.499, 8.729, 17.428], [3.134, 6.885, 20.57], [7.104, 0.188, 14.256], [4.821, 5.759, 20.281], [6.646, 4.058, 22.869], [8.392, 2.934, 22.575], [1.393, 6.724, 23.966], [10.541, 9.436, 20.473], [2.848, 8.53, 16.986], [8.393, 5.461, 22.385], [1.397, 5.768, 20.293], [6.627, 4.368, 20.526], [10.071, 6.907, 20.443], [1.391, 0.215, 22.385], [1.598, 0.054, 15.584], [6.652, 9.31, 22.864], [6.53, 8.389, 18.751], [10.466, 2.89, 15.208], [1.339, 7.369, 18.871], [8.483, 9.548, 19.063], [6.287, 0.273, 15.853], [8.772, 0.881, 13.263], [4.5, -0.101, 15.709], [3.165, 4.338, 20.747], [4.877, 9.69, 18.732], [9.478, 1.37, 15.066], [4.278, 4.305, 13.617], [4.952, 2.078, 18.842], [4.569, 4.416, 15.312], [2.078, 10.176, 18.546], [9.982, 8.335, 19.046], [2.702, 4.759, 13.299], [2.812, 0.014, 16.732], [6.567, 7.046, 17.042], [8.508, 7.2, 18.581], [6.648, 4.48, 17.15], [10.142, 3.26, 16.915], [1.377, 7.099, 16.528], [4.951, 5.737, 17.029], [10.078, 1.554, 20.543], [5.342, 5.579, 12.845], [6.97, 9.609, 16.96], [7.934, 5.897, 14.888], [10.026, 4.536, 14.451], [1.631, 2.699, 15.063], [4.556, 4.577, 18.625]]}, "run_times": ["melt and quench of 2 cells with the learned potential PET-MAD, 64 runs (173 atoms): 3,276 to 6,754 s each on 4 vCPUs (AMD EPYC).", "r²SCAN relaxation, 128 runs (173 atoms): 110 to 1,056 s each on 16 vCPUs (AMD EPYC, Intel Xeon).", "HSE06 single point, 4 runs (173 atoms): 512 to 878 s each on 16 vCPUs (AMD EPYC, Intel Xeon)."]}